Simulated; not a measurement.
{"molecule": "RhCp2", "what": "The cross section and rate for the ionisation of bis(cyclopentadienyl)rhodium by electrons, with its polarisability, in the gas", "formula": "C10H10Rh", "ligands": {"Cp": "cyclopentadienyl"}, "about": "Each species is calculated as one molecule in vacuum, in its lowest form found. Molecules are chosen to fill series, and some have never been made.", "series": ["The ions of MCp2, in the gas", "The ions of RhX2, in the gas"], "method": {"structure": "The lowest form found of the neutral, a doublet, from starts that the learned potential OrbMol-v2 proposed. It was relaxed in ωB97X-D3(BJ), in PySCF.", "cross_section": "The binary-encounter-Bethe (BEB) model of Kim and Rudd (Phys. Rev. A 50, 3954), a formula with no fitted constant, on the binding and kinetic energies of Hartree–Fock orbitals from PySCF 2.15.1. Those are in def2-TZVP. The level with the largest share (91%) of the orbital that ωB97X-D3(BJ)'s ion lacks is moved to ωB97M-V's vertical ionisation energy, as is any that lies above that, and the others keep Hartree–Fock's energies, which are often too deep. The rates depend strongly on those levels, so they're rougher than the peak. It's the total over all the ions that a collision gives, but leaves out excitation followed by autoionisation. Orbitals of like energies are listed together. Atoms beyond Ne have that basis uncontracted, and SBKJC core potentials, after Huo and Kim (Chem. Phys. Lett. 319, 576). Ionisation from those cores is left out.", "on_G₀W₀'s_levels": "The same sum, on ωB97X-D3(BJ)'s orbitals in that basis, with their binding energies from PySCF's G₀W₀ (density-fitted, by analytic continuation), and with no level moved. Each estimates a band of the photoelectron spectrum, without spin–orbit coupling, though beyond about 20 eV a real band often breaks up into satellites. Levels that DFT puts deeper than 40 eV only keep DFT's energies, and are marked so. A level's make-up is Löwdin's, in the free atoms' orbitals. Each spin has levels of its own, which only roughly stand for the ion's multiplets.", "dipole_and_polarisability": "ωB97M-V without its VV10 term, in PySCF, with all electrons in x2c-TZVPPall and diffuse functions. The polarisability is the electronic part alone, from the dipole in small static fields."}, "checks_against_measurements": ["On 1 measured peak cross section of a transition metal's compound, BEB on Hartree–Fock's levels is off by 0.30 Å² (2.0%), but that is too few to judge. BEB on G₀W₀'s levels is off by 9.7%.", "The rates, and the cross sections away from the peak, aren't checked.", "On 23 measured first photoelectron bands of transition metals' compounds (mostly closed shells), G₀W₀ is off by a mean of 0.25 eV (2.6%) and at most 0.7 eV, which passes the limit of 5% that was set beforehand. Their deeper levels aren't checked.", "On 16 measured polarisabilities (of hydrides, halides, three metallocenes and OsO4), ωB97M-V is off by a mean of 0.31 Å³ (3.6%), which passes the limit of 6% that was set beforehand, as do its trends. It had no case like this one, so this counts as unchecked."], "vertical_ionisation_energy_eV": {"ωB97M-V": 5.04, "PBE0-D3(BJ)": 4.96, "r²SCAN-D4": 4.89, "B2GP-PLYP-D3(BJ)": 4.68}, "Hartree–Fock_orbitals_[binding_eV,kinetic_eV,electrons]": [[6.0, 52.2, 1, "moved to the ionisation energy"], [8.3, 28.2, 1], [8.5, 28.3, 1], [8.9, 28.9, 1], [9.3, 28.9, 1], [9.7, 36.3, 1], [10.3, 69.9, 2], [10.5, 39.3, 1], [10.7, 52.7, 1], [11.0, 61.3, 1], [11.1, 71.1, 2], [11.7, 70.7, 1], [13.4, 57.4, 1], [13.6, 27.8, 2], [14.3, 36.7, 8], [15.0, 34.2, 4], [15.2, 33.8, 3], [15.3, 28.9, 2], [16.1, 42.2, 1], [19.1, 26.3, 2], [19.5, 27.3, 2], [20.1, 35.7, 8], [26.1, 41.2, 7], [26.5, 41.8, 1], [31.8, 38.3, 4], [62.9, 64.9, 3], [64.8, 65.1, 2], [66.0, 64.8, 1], [101.5, 43.2, 2], [305.7, 435.9, 20]], "BEB_cross_section_Å²": {"8 eV": 0.655, "10 eV": 1.54, "12 eV": 3.08, "15 eV": 5.7, "20 eV": 11.1, "30 eV": 19.3, "50 eV": 26.0, "70 eV": 27.5, "100 eV": 26.8, "200 eV": 21.4, "500 eV": 12.6, "1000 eV": 7.69}, "its_peak": {"eV": 74, "Å²": 27.5}, "BEB_rate_coefficient_for_Maxwellian_electrons_m³_per_s": {"kT = 2 eV": {"value": 2.3e-15, "with_the_methods'_highest_and_lowest_ionisation_energies": [2.3e-15, 2.8e-15]}, "kT = 3 eV": {"value": 1e-14, "with_the_methods'_highest_and_lowest_ionisation_energies": [1e-14, 1.2e-14]}, "kT = 5 eV": {"value": 4.8e-14, "with_the_methods'_highest_and_lowest_ionisation_energies": [4.8e-14, 5e-14]}, "kT = 10 eV": {"value": 2.1e-13, "with_the_methods'_highest_and_lowest_ionisation_energies": [2.1e-13, 2.1e-13]}}, "on_G₀W₀'s_levels": {"G₀W₀_levels_[binding_eV,kinetic_eV,electrons,make-up]": [[5.0, 62.9, 1, "64% C 2p, 36% Rh 4d"], [7.8, 68.5, 2, "90% Rh 4d"], [8.2, 69.3, 3, "88% Rh 4d"], [8.5, 30.3, 3, "98% C 2p"], [8.6, 69.8, 1, "87% Rh 4d"], [8.9, 30.6, 1, "98% C 2p"], [9.7, 42.0, 1, "66% C 2p, 30% Rh 4d"], [10.3, 45.1, 2, "61% C 2p, 34% Rh 4d"], [10.7, 53.0, 1, "49% C 2p, 44% Rh 4d"], [12.3, 28.8, 1, "94% C 2p"], [12.7, 32.9, 2, "86% C 2p"], [13.0, 37.2, 7, "77% C 2p"], [13.6, 27.3, 2, "86% C 2p"], [13.7, 35.3, 5, "67% C 2p, 26% H 1s"], [13.9, 35.5, 3, "65% C 2p, 26% H 1s"], [17.4, 26.9, 4, "54% C 2p, 29% H 1s"], [17.8, 36.6, 8, "48% C 2p, 25% C 2s"], [22.3, 42.1, 8, "55% C 2s, 29% C 2p"], [26.8, 39.0, 4, "62% C 2s, 25% C 2p"], [55.6, 65.4, 3, "99% Rh 4p", "DFT's"], [56.5, 65.0, 3, "98% Rh 4p", "DFT's"], [89.4, 43.8, 2, "96% Rh 4s", "DFT's"], [279.8, 435.5, 20, "99% C 1s", "DFT's"]], "BEB_cross_section_Å²": {"8 eV": 0.617, "10 eV": 2.19, "12 eV": 4.31, "15 eV": 8.19, "20 eV": 14.9, "30 eV": 24.4, "50 eV": 31.6, "70 eV": 32.9, "100 eV": 31.7, "200 eV": 25.0, "500 eV": 14.6, "1000 eV": 8.87}, "its_peak": {"eV": 70, "Å²": 32.9}, "BEB_rate_coefficient_for_Maxwellian_electrons_m³_per_s": {"kT = 2 eV": 2.9e-15, "kT = 3 eV": 1.4e-14, "kT = 5 eV": 6.4e-14, "kT = 10 eV": 2.7e-13}, "agreement": "Its first level, at 4.96 eV, is 2% below ωB97M-V's vertical ionisation energy. Its peak is 20% above that on Hartree–Fock's levels, and its rate at kT = 3 eV is 33% above theirs."}, "in_ωB97M-V": {"dipole_moment_D": 0.0, "mean_polarisability_Å³": 20.8}, "atoms_in_ωB97X-D3(BJ)_Å": "Rh 0.000 0.000 0.000; C 0.394 -0.113 -2.203; C 1.175 0.970 -1.645; C 0.284 1.953 -1.159; C -1.045 1.434 -1.318; C -0.975 0.208 -2.061; H 0.801 -1.000 -2.688; H 2.263 1.028 -1.642; H 0.553 2.891 -0.675; H -1.963 1.947 -1.030; H -1.820 -0.402 -2.376; C 1.046 -1.434 1.317; C -0.283 -1.954 1.159; C -1.175 -0.971 1.644; C -0.394 0.112 2.203; C 0.975 -0.209 2.061; H 1.964 -1.947 1.030; H -0.552 -2.891 0.673; H -2.263 -1.029 1.640; H -0.801 0.999 2.688; H 1.820 0.401 2.377", "run_times": ["ωB97X-D3(BJ) relaxations of a neutral species, with its vibrations, and its single points in four functionals and with spin–orbit coupling, and its ions at that structure, its Hartree–Fock orbitals and its dipole in small fields, in PySCF (21 atoms): 1,826 s on 16 vCPUs (AMD EPYC).", "ωB97X-D3(BJ) single points of a neutral and its cation, with the neutral's Hartree–Fock orbitals and G0W0 levels, in PySCF (21 atoms): 502 s on 16 vCPUs (Intel Xeon)."]}